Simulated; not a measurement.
{"material": "amorphous Hf₆₈Si₃₂ oxynitride with 22% N", "nominal_atomic_percent": {"Hf": 24.27, "N": 14.15, "O": 50.16, "Si": 11.42}, "how_its_cells_were_made": "The learned potential PET-MAD-S 1.6 cooled 6 melts of about 99 atoms (starting temperature 4200 to 4500 K) at 92 to 98 K/ps, with its pressure corrected to DFT's, to 45% of their starting temperature, and then to 300 K in a few ps. VASP, in r²SCAN+rVV10 without spin, then relaxed each glass's atoms and volume at 0 K. Springs kept the hot anions from pairing. So fast a quench leaves more disorder than a real glass has, and the composition may really crystallise or unmix.", "cell": "Number 2 of 6. One cell's values scatter about the glass's.", "atoms_in_the_cell": {"Hf": 24, "N": 14, "O": 51, "Si": 12}, "structure": {"method": "A learned potential's quench, last relaxed in r²SCAN+rVV10 by our DFT code.", "cubic_cell_side_angstrom": 10.712, "positions_angstrom": {"Hf": [[7.63, 0.86, 1.0], [1.95, 3.44, 4.08], [8.92, 8.57, 6.57], [8.02, 6.9, 10.02], [0.91, 5.74, 1.99], [4.63, 3.46, 9.12], [2.18, 9.12, 7.49], [3.73, 5.78, 6.91], [5.08, 9.93, 1.97], [5.29, 0.18, 9.03], [3.69, 6.86, 10.09], [2.9, 1.45, 0.91], [0.89, 8.01, 10.49], [9.08, 2.86, 3.39], [7.98, 1.91, 8.49], [6.9, 4.88, 7.26], [0.38, 0.42, 5.92], [6.1, 7.9, 4.62], [1.88, 9.43, 3.4], [3.39, 1.06, 6.33], [6.91, 0.48, 5.39], [9.19, 5.98, 4.52], [1.39, 4.61, 9.52], [0.45, 1.1, 9.4]], "N": [[6.83, 6.58, 8.3], [6.74, 1.34, 9.96], [0.51, 4.53, 7.55], [8.83, 10.43, 5.31], [9.46, 8.18, 0.19], [1.78, 6.99, 6.69], [5.31, 3.84, 3.16], [0.82, 8.16, 1.93], [3.34, 5.08, 8.93], [7.21, 2.26, 4.4], [1.92, 6.23, 0.24], [0.35, 10.61, 3.87], [1.83, 2.03, 5.46], [9.66, 6.62, 6.46]], "O": [[4.0, 10.07, 7.47], [4.9, 6.8, 5.69], [4.37, 7.44, 8.06], [4.99, 4.24, 7.03], [2.37, 10.07, 5.52], [10.19, 1.98, 6.95], [5.71, 1.27, 2.3], [9.74, 3.95, 5.19], [9.23, 0.06, 0.16], [8.65, 2.91, 1.32], [2.55, 7.69, 4.16], [0.28, 3.58, 3.0], [4.95, 8.11, 2.89], [8.57, 5.03, 10.25], [1.87, 2.67, 9.79], [2.55, 8.44, 9.43], [0.57, 6.04, 4.19], [4.62, 5.64, 1.18], [9.59, 6.53, 2.43], [9.22, 0.27, 8.51], [8.55, 3.72, 7.42], [6.82, 6.99, 0.79], [1.21, 0.64, 0.45], [8.12, 4.6, 3.14], [7.08, 5.19, 5.23], [3.11, 2.64, 2.6], [0.29, 6.65, 8.96], [8.65, 8.54, 8.62], [6.26, 6.31, 3.13], [0.1, 4.43, 0.55], [2.69, 5.09, 5.21], [3.12, 10.58, 2.38], [4.12, 3.3, 0.48], [4.24, 0.24, 0.06], [6.56, 3.66, 8.88], [2.69, 4.97, 2.57], [8.83, 0.91, 2.82], [4.59, 8.1, 0.66], [6.64, 0.91, 7.32], [8.99, 9.09, 2.81], [6.82, 9.83, 1.16], [0.32, 9.64, 9.37], [6.61, 8.72, 6.58], [1.62, 0.46, 7.77], [4.77, 1.53, 4.89], [4.14, 1.82, 8.16], [0.14, 9.23, 6.71], [9.7, 2.67, 9.68], [8.12, 7.66, 4.76], [6.06, 9.08, 9.12], [5.98, 9.91, 4.15]], "Si": [[6.59, 4.83, 3.69], [5.46, 7.0, 1.7], [9.36, 3.78, 0.14], [5.95, 7.99, 7.93], [1.88, 6.55, 5.02], [4.04, 4.16, 1.94], [0.31, 6.24, 7.37], [5.67, 2.22, 3.65], [9.8, 8.08, 1.87], [9.42, 10.37, 3.69], [9.37, 9.64, 9.66], [10.05, 3.58, 6.76]]}}, "density": {"method": "The volume that VASP's r²SCAN+rVV10 gave after the learned potential's quench.", "known_error": "It was 4% from the measured density (root mean square) in 45 oxide glasses and dense films.", "g_per_cm3": 7.61}, "thermal_conductivity": {"method": "Calculated by the harmonic theory of Allen and Feldman, in r²SCAN+rVV10 without spin, by our plane-wave PAW DFT code. That relaxed the cell's atoms again at its volume, to 0.003 eV/Å, and found its force constants by perturbation theory, at 500 eV and Γ. They were interpolated to 4×4×4 wavevectors, with the long-ranged forces of the Born charges. A mode's diffusivity sums its couplings to the others by the heat flux, and we gave that sum's delta function a Gaussian's standard deviation of 1.3 meV, which is four spacings of the lower half of the modes. The modes have Bose–Einstein statistics, and the structure is frozen at every temperature. Anharmonicity, the long free paths of sound waves, any electrons' heat and a film's interfaces are left out.", "known_error": "It usually reads low, and it failed its check on films. For about 55 bulk oxide glasses at room temperature, it gave a median 0.8 of the measured value, and 0.65 to 1.1 for eight in ten. About a quarter of those were measured as diffusivities, which we multiplied by our own heat capacities. For 19 oxide and nitride films the median was 0.8 too, but that range was 0.5 to 1.6, and it predicted the changes between one laboratory's films no better than assuming none. In–Zn and In–Ga–Zn oxides read 0.45 to 0.75, and no oxide of Hf or Zr could be checked. Other temperatures are nearly unchecked, and the cold values can be much lower still, as Si₃N₄'s was at 100 K.", "cautions": ["Some of these results are doubtful; see the notes after them."], "at_300_k_w_per_m_k": 0.701, "along_x_y_and_z_at_300_k_w_per_m_k": [0.651, 0.72, 0.731], "by_temperature_w_per_m_k": {"100 K": 0.343, "150 K": 0.469, "200 K": 0.567, "250 K": 0.643, "300 K": 0.701, "400 K": 0.777, "500 K": 0.823, "600 K": 0.851}, "notes_on_the_results": {"cautions": ["In this cell, some interpolated modes away from Γ are imaginary, and are left out."]}}, "dielectric_response": {"method": "Perturbation theory in r²SCAN+rVV10 by our DFT code, on a shifted 2×2×2 mesh, with the ions' part from the harmonic modes at Γ. One soft mode can dominate that part in a cell.", "known_error": "These weren't themselves checked against measurements. In 356 oxide cells both constants were a median 2% above those of a method in VASP, whose static constant erred by about 25% against measured oxides. That one was 1.6 to 1.8 times too high for five of nine films with much La or Zr, and only 0.4 to 0.6 of the four highest measured constants, those of Nb₂O₅, SrTa₂O₆, LaLuO₃ and a bismuth borate.", "electronic_dielectric_constant": 4.28, "static_dielectric_constant": 15.8, "mean_born_charges_e": {"Hf": 4.78, "N": -2.79, "O": -2.32, "Si": 3.57}}, "run_times": ["r²SCAN+rVV10 relaxation, perturbation theory with a field and Allen–Feldman sums in our DFT code (101 atoms): 1,006 s on 16 vCPUs (Intel Xeon)."]}